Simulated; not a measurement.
{"formula": "LiAl3", "space_group": "Pm-3m", "property": "relaxed structure and ground state", "method": {"name": "PBE0", "program": "dft", "in_general": "The crystal is relaxed with density functional theory in a plane-wave PAW code, using PBE0, a hybrid functional with a quarter of exact exchange, with spin. DFT starts from a learned potential's guess (PET-MAD or PET-OMat) where that lies near the starting structure, and from the starting structure too where the guess goes far. A few collinear magnetic orders are tried wherever a moment survives, and the relaxation keeps the starting symmetry unless such an order lowers it. All this is at 0 K, for perfectly ordered crystals, without zero-point energy, spin–orbit coupling, a Hubbard U or long-range dispersion forces. Here r²SCAN relaxes each crystal first and searches its magnetic orders. PBE0 then relaxes it again on a coarser k-mesh, and its energy is corrected to the usual mesh by the change that r²SCAN shows between the two. In HSE06, where we tested it, that leaves an error of about 2 meV per atom in an insulator, and up to 20 in a metal. Where both functionals give a crystal no moments and a gap of over 0.15 eV, and r²SCAN shows that the coarser mesh displaces its structure, that is corrected in the same way."}, "notes": ["PBE0 began from r²SCAN's result, and ran on a coarser k-mesh. Its energy is corrected to the usual mesh by the change that r²SCAN shows between the two, which in a metal leaves it uncertain by 5 to 20 meV per atom."], "structure": {"cell": {"a": 4.013}, "sites": [["Li", "1a", 0, 0, 0], ["Al", "3c", 0, 0.5, 0.5]], "relaxed_in": "PBE0", "starting_structure": "a calculated one from the Materials Project", "before_relaxation": {"space_group": "Pm-3m", "cell": {"a": 3.996}, "sites": [["Li", "1a", 0, 0, 0], ["Al", "3c", 0, 0.5, 0.5]]}}, "values": {"volume_Å3_per_atom": 16.16, "density_g_per_cm3": 2.26, "formation_energy_eV_per_atom": -0.106, "band_gap_eV": 0.0, "magnetic_order": "none"}, "notes_on_the_results": {"notes": ["Relaxed LiAl₃: space group Pm-3m, 4 atoms in the primitive cell, 16.16 Å³ per atom, 2.26 g/cm³", "Neighbours: Li has 12 Al at 2.84 Å [cuboctahedron]. Al has 4 Li at 2.84 Å and 8 Al at 2.84 Å [cuboctahedron].", "Formation energy: −0.106 eV per atom, from bcc Li (space group Im-3m) and fcc Al (space group Fm-3m).", "Magnetism: no moments.", "r²SCAN had relaxed the crystal to 16.01 Å³ per atom.", "Band gap (PBE0): none, so it is a metal."]}, "run_times": {"this_calculation": ["r²SCAN single point, 5 runs (4 atoms): from 3 s (128 k-points, spin-polarised) to 5 s (3,456 k-points) on 4 vCPUs, summing to 21 s.", "r²SCAN relaxation, 2 runs (4 atoms): 7 s (3,456 k-points, 4 steps) and 8 s (686 k-points, 3 steps) on 4 vCPUs (Intel Xeon).", "PBE0 relaxation (4 atoms, 500 k-points, 4 steps): 67 s on 16 vCPUs (Intel Xeon).", "Together these used 20 vCPU-minutes."]}}